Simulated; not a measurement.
{"formula": "Sc2MgIr4Ga", "space_group": "P4/mmm", "property": "orbital make-up of the electronic states", "method": {"name": "r²SCAN, with Löwdin's projections of the states", "program": "our DFT code", "known_error": "In our tests on 61 crystals, our DFT code and VASP agreed within 0.05 eV on a centre and 1 point on a share nine times in ten, but another choice of orbitals often changes a share by 10 to 60% of itself, and typically moves a centre by 0.1 eV, or by 0.3 for an early metal's d and 0.7 for a metal's p."}, "notes": ["Our DFT code projects the states on free atoms' orbitals, made orthogonal by Löwdin's method, and our own script averages over energy, so counts and shares are approximate.", "A shell's centre is the mean energy of the middle 80% of its filled states, over all its element's atoms, and its marks are the means around their 10% and 90% points. Its count includes its share of the bonds, so a formally empty shell has one too.", "Energies are from the Fermi level, and states are counted down to −12 eV, or −17 for Sc 3d, Ga 4s and Ga 4p. A shell may have gaps between its marks, so its centre is a mean and needn't be a level. Weight in a distant band can pull a mark far out, and the centre too.", "Densities of states are of both spins, and are converged to about 5%, except beside narrow peaks and in dips. Those at the Fermi level are averaged over about 0.1 eV, so beside a steep edge they take in its tail.", "The rest of the states lies in shells that aren't named, such as most elements' outer s, or in no orbital, as between the atoms. Most metals' empty p shells aren't projected on, so their neighbours' counts and shares take in part of that weight.", "The d shell of Sc is wide enough to take in part of the neighbours' states, so its weight in the filled states and at the Fermi level can be too high.", "These states are calculated without spin–orbit coupling, which would split Ir 5d."], "values": {"filled_shells": {"Sc 3d": {"electrons_per_atom": 1.9, "centre_eV": -2.7, "lower_mark_eV": -5.0, "upper_mark_eV": -0.6}, "Ir 5d": {"electrons_per_atom": 8.2, "centre_eV": -2.51, "lower_mark_eV": -4.3, "upper_mark_eV": -1.1}, "Ga 4s": {"electrons_per_atom": 1.2, "centre_eV": -7.3, "lower_mark_eV": -8.9, "upper_mark_eV": -1.7}, "Ga 4p": {"electrons_per_atom": 2.4, "centre_eV": -3.88, "lower_mark_eV": -6.0, "upper_mark_eV": -0.8}}, "states_at_the_fermi_level_per_eV_per_atom": 0.31, "mean_states_per_eV_per_atom_in_ranges_from_the_fermi_level": {"−1.5 to 0 eV": 0.78, "−0.3 to 0 eV": 0.38, "0 to 0.3 eV": 0.25, "0 to 1.5 eV": 0.28}, "shares_at_the_fermi_level_percent": {"Ir 5d": 33, "Sc 3d": 26, "Ga 4p": 13, "Ga 4s": 1, "the rest": 27}, "states_at_the_fermi_level_per_eV_per_atom_of_its_element": {"Sc 3d": 0.32, "Ir 5d": 0.21, "Ga 4s": 0.025, "Ga 4p": 0.32}}, "structure": {"cell": {"a": 4.426, "c": 6.259}, "sites": [["Sc", "1a", 0, 0, 0], ["Sc", "1d", 0.5, 0.5, 0.5], ["Mg", "1b", 0, 0, 0.5], ["Ir", "4i", 0, 0.5, 0.245], ["Ga", "1c", 0.5, 0.5, 0]], "relaxed_in": "r²SCAN", "starting_structure": "a calculated one from the Open Quantum Materials Database"}, "ground_state": {"method": "r²SCAN", "program": "our DFT code", "energy_above_hull_meV_per_atom": 4, "magnetic_order": "none"}, "notes_on_the_results": {"notes": ["Within 1.5 eV of the Fermi level the density of states, per eV and atom and averaged over about 0.1 eV, is highest (1.51) at the lower end of that range. Within 1.5 eV of the Fermi level it is lowest (0.052) at +0.75 eV."]}, "run_times": {"this_property": ["Our DFT code, r²SCAN single point with density of states (8 atoms, 384 k-points, 2,475-point k-mesh for the density of states): 15 s on 16 vCPUs (AMD EPYC)."]}}